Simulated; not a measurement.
{"formula": "KSbSeS", "space_group": "C2", "property": "refractive index and optical absorption", "method": {"name": "r²SCAN+rVV10 by independent particles, moved to HSE06's gap, without excitons, local fields, phonons or spin–orbit coupling", "program": "dft", "known_error": "In our tests on 54 crystals with direct gaps over 1.2 eV, it missed the refractive index measured below the gap by 3% on average, while Abbe numbers were about a quarter too high, and absorption near the edge was often only half the measured."}, "notes": ["If p, d or f levels of Sb form a band edge, spin–orbit coupling mixes them, which can brighten a weak or forbidden transition, though not one that parity forbids, and can shrink the spread between polarisations.", "The onsets share the error of HSE06's gap. In our tests on 150 semiconductors to which it gave 1 to 4 eV, HSE06 missed the measured gap by 0.3 eV on average, and was up to about 1 eV too narrow in ionic ones.", "Coordinates of k are in the reciprocal axes of the conventional cell.", "The remaining notes are on the crystal's structure and ground state.", "The gap in r²SCAN+rVV10 is typically 20 to 30% too narrow, by our tests."], "caution": "Some of these results are doubtful; see the notes after them.", "structure": {"cell": {"a": 8.91, "b": 9.153, "c": 7.033, "beta": 121.6}, "sites": [["K", "2a", 0, 0, 0], ["K", "2b", 0, 0.2868, 0.5], ["Sb", "2a", 0, 0.5503, 0], ["Sb", "2b", 0, 0.7369, 0.5], ["Se", "4c", 0.217, 0.5617, 0.4787], ["S", "4c", 0.198, 0.7175, 0.9645]], "relaxed_in": "r²SCAN+rVV10", "starting_structure": "a calculated one from the Open Quantum Materials Database"}, "values": {"refractive_index_at_long_wavelengths": 2.52, "electronic_permittivity": 6.36, "refractive_index_at_589_nm": 2.9, "refractive_index_at_589_nm_by_polarisation": {"along b": 2.49, "nearly perpendicular to the bc plane": 2.79, "at 8° from c": 3.35}, "birefringence_at_long_wavelengths": 0.591, "birefringence_at_589_nm": 0.859, "abbe_number": null, "onset_of_direct_absorption_at_1_per_μm_eV": 2.11, "onset_above_band_gap_eV": 0.19, "onset_of_direct_absorption_at_10_per_μm_eV": 2.76, "direct_absorption_at_589_nm_per_μm": 0.97, "efficiency_of_an_ideal_solar_cell_0.5_μm_thick_by_direct_absorption_percent": 18.6}, "ground_state": {"method": "r²SCAN+rVV10", "program": "dft", "energy_above_hull_meV_per_atom": 10, "magnetic_order": "none"}, "notes_on_the_results": {"notes": ["Every transition is moved up by 0.44 eV, which makes the least direct gap 2.00 eV, as in HSE06. The band gap in HSE06 is 1.92 eV, and without phonons nothing is absorbed between the two.", "The transition across r²SCAN+rVV10's least direct gap, at a point near k = (0.02, 1, −0.07), is weak: its Kane energy 2|p|²/m is 0.23 eV, as a mean over polarisations. The first transition at that point whose mean Kane energy is 1 eV or more lies 0.68 eV higher.", "Some polarisation reaches 1 per μm at 2.04 eV, and at 2.59 eV all of them do, a spread of 0.55 eV. The first polarisation lies at 26° from c and the last at 55° from c, 81° apart.", "Up to 9 eV, the mean ε₂, smoothed by 0.1 eV, has peaks of 10 at 3.5 eV, 8.3 at 4.9 eV and 5.1 at 8.3 eV.", "Light of 589 nm lies above the direct gap, so the index there is the real part of a complex one, which we haven't tested and which can change fast with the wavelength. The mean index rises by 0.3622 from 656 to 486 nm, for an Abbe number of 5.3, which doesn't count, since the crystal absorbs at or near those wavelengths.", "Sunlight (AM1.5G) offers 16.5 mA/cm² above the band gap of 1.92 eV, of which a film 500 nm thick on a mirror, with no reflection at its front, absorbs 12.5 by direct transitions. With only the radiative loss of a perfect absorber with that gap, a film's efficiency would be 18.6%.", "Spin–orbit coupling, which is left out, narrows the least direct gap by 0.10 eV, and may move the onsets by as much."]}, "run_times": {"this_property": ["HSE06 single point with band energies (8 atoms, 60 k-points, bands at 6 k-points): 46 s on 16 vCPUs (Intel Xeon).", "r²SCAN+rVV10 single point with independent-particle optics (8 atoms, 80 k-points, 90 bands, k·p interpolation between the k-points): 75 s on 4 vCPUs (Intel Xeon).", "r²SCAN+rVV10 single point with independent-particle optics (8 atoms, 80 k-points, 1 k-point for the optics, 16 empty bands): 50 s on 4 vCPUs (Intel Xeon).", "Together these used 21 vCPU-minutes."]}}